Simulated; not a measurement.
{"formula": "Gd3Sb5O12", "space_group": "I-43m", "property": "lattice thermal conductivity", "of": {"temperature_K": 600}, "method": {"name": "the phonons' Boltzmann equation with three-phonon, four-phonon and isotope scattering but none by spins, and wave-like tunnelling between branches, on forces from r²SCAN", "program": "The DFT code, phono3py 4.13 and FourPhonon 1.3, with our own scripts for the force constants", "known_error": "In our tests near 300 K, some in PBEsol, crystals that were too anharmonic for this method or had imaginary modes came out at 0.3 to 4 times the measured value."}, "notes": ["An element's sites are numbered in the order in which the structure lists them.", "Wavevectors q are in the reciprocal axes of the conventional cell.", "The values leave out spin–orbit coupling.", "The remaining notes are on the crystal's structure and ground state.", "The gap in r²SCAN is typically 20 to 30% too narrow, by our tests.", "r²SCAN can choose the wrong magnetic order, or give one to a crystal that really has none."], "caution": "Some of these results are doubtful; see the notes after them.", "structure": {"cell": {"a": 10.886}, "sites": [["Gd", "12d", 0.25, 0.5, 0], ["Sb", "8c", 0.244, 0.244, 0.244], ["Sb", "12e", 0.2817, 0, 0], ["O", "24g", 0.0991, 0.0991, 0.3947], ["O", "24g", 0.1389, 0.1389, 0.6628]], "relaxed_in": "r²SCAN", "starting_structure": "a measured one from the Crystallography Open Database"}, "values": {"conductivity_W_per_m_K": null}, "ground_state": {"method": "r²SCAN", "program": "dft", "energy_above_hull_meV_per_atom": 0, "magnetic_order": "ferrimagnetic", "kind_of_order_is_decided_in_this_method": false}, "notes_on_the_results": {"notes": ["The conductivity isn't settled, since at 600 K the calculated widths of its phonons are on average 9.7% of their frequencies, and we trust this perturbation theory only up to 8%. The fitted force constants give no imaginary phonon.", "The solution itself came to 1.16 W/(m K), as a mean over directions. That and the figures below may be far off, and count as no values. In our tests, crystals that were too anharmonic mostly came out at 0.4 to 0.9 times their measured conductivities, but CuI at 4 times. The force constants were fitted to the forces in 36 randomly displaced supercells, with Born charges found by perturbation theory with PBEsol, on the crystal as relaxed in that.", "The forces are those of the ferrimagnetic state that was calculated, at 0 K. Its spins then have less symmetry than the crystal, so the fit averages the force constants over their domains, and misses the harmonic forces by 0.2%. Heat that the spins carry is left out, and so is their scattering of phonons. That scattering would lower the lattice's part, above all where the spins are disordered. In our test at 300 K, MnF₂, MnO and MnTe, and NiO and Fe₂O₃ with a U, came out at 0.7 to 1.4 times their measured conductivities, but Cr₂O₃ at 3.4 times.", "The heat capacity is 2.42 MJ/(m³ K). In displacements as large as classical thermal motion's, the cubic forces are 22% of the harmonic ones. The strongest bonds set that figure, which says little of a loosely held atom. Over all the modes, most of which carry little heat, the phonons' widths are on average 9.7% of their frequencies. Four-phonon collisions make 12% of the scattering of those that carry the heat.", "Half of the heat is carried by phonons below 36 cm⁻¹, and nine tenths below 169, in a spectrum that reaches 703. Half is carried by free paths of over 18 nm, in modes that hold 0.25% of the heat capacity. Half is carried by phonons that are faster than 2.3 km/s, and half by those that live longer than 6.1 ps. These medians follow whichever modes still carry the heat, so more scattering can raise them.", "By frequency, in steps of 50 cm⁻¹ from zero, the shares of the heat are 79, 7, 3, 3, 2, 1 and 1%, with 5% above 350. By branch, counted from the lowest at each wavevector, the first 6 carry 22, 36, 25, 0, 0 and 0%, and the other 114 together 17%.", "These are the 8 modes with the largest shares of the heat on this mesh of 125 wavevectors, each with its number of equivalent wavevectors, its frequency, speed and lifetime, and their joint share: branch 2 at q = (1/5, 1/5, 0), ×12, 24 cm⁻¹, 2.5 km/s, 19 ps, 24.7%; branch 3 at q = (1/5, 1/5, 0), ×12, 37 cm⁻¹, 3.9 km/s, 6.8 ps, 20.6%; branch 1 at q = (1/5, 1/5, 0), ×12, 21 cm⁻¹, 2.3 km/s, 12 ps, 12.3%; branch 2 at q = (2/5, 1/5, 1/5), ×24, 37 cm⁻¹, 2.0 km/s, 5.4 ps, 6.3%; branch 1 at q = (2/5, 1/5, 1/5), ×24, 36 cm⁻¹, 2.1 km/s, 3.9 ps, 4.9%; branch 3 at q = (2/5, 0, 0), ×6, 51 cm⁻¹, 3.2 km/s, 3.6 ps, 3.0%; branch 1 at q = (2/5, 0, 0), ×6, 29 cm⁻¹, 2.2 km/s, 5.7 ps, 2.2%; branch 2 at q = (2/5, 0, 0), ×6, 29 cm⁻¹, 2.2 km/s, 5.7 ps, 2.2%. The modes nearest Γ also stand for the longer waves that the mesh misses, so their shares, and those of the lowest frequencies, depend on the mesh.", "It would be 7% higher without four-phonon scattering, 5% higher with one isotope of each element, and the same by relaxation times. Tunnelling between modes gives 52% of it, or 0.61 W/(m K), which is left out of the shares of the heat above. Our own correction for the longest sound waves, which phono3py's mesh samples poorly, gives 13% of the conductivity. In grains of 100 nm, whose walls scatter every phonon, it is 1.04 W/(m K), or 90% as much. That includes 0.61 W/(m K) of tunnelling, which was calculated again with the walls' scattering added to the modes' widths. Of the heat in those grains, tunnelling aside, half is carried below 36 cm⁻¹ and nine tenths below 212, and the lowest three branches carry 79%. Tunnelling isn't calculated again for the mean values without four-phonon scattering and with one isotope of each element, but is held at 0.61 W/(m K).", "By the fitted force constants, the lowest optical mode at Γ is 61 cm⁻¹, with 52% of its kinetic energy on Sb (46% on Sb2) and 45% on Gd; and the lowest mode of the waves that double the cell, at N, is 42 cm⁻¹, moving the atoms mostly across the wavevector, with 49% of its kinetic energy on Sb (34% on Sb2 and 15% on Sb1), 39% on Gd and 12% on O. A mode can be low because its atoms are heavy, so these shares needn't show which atom is held most loosely.", "At 600 K its phonons are strongly damped. Heat then also shifts their frequencies, which is left out, and can change the value by a third or more.", "A separate calculation of its harmonic spectrum, by frozen waves, found no imaginary mode at its own wavevectors.", "The remaining notes are on the crystal's structure and ground state.", "The magnetic order is undecided, since the lowest states are too close to rank with confidence."]}, "run_times": {"this_property": ["Drawing of randomly displaced supercells: 3 s on 4 vCPUs (AMD EPYC).", "r²SCAN single point, 40 runs (spin-polarised): from 59 s (120 atoms, 4 k-points) to 4.0 min (200 atoms, 4 k-points) on 16 vCPUs (AMD EPYC), summing to 69 min.", "PBEsol single point (40 atoms, 3×3×3 k-mesh, spin-polarised): 47 s on 4 vCPUs (AMD EPYC).", "PBEsol single point (40 atoms, 4×4×4 k-mesh, spin-polarised): 30 s on 16 vCPUs (AMD EPYC).", "PBEsol relaxation (40 atoms, 3×3×3 k-mesh, spin-polarised, 6 steps): 31 s on 16 vCPUs (AMD EPYC).", "PBEsol single point with band energies, 2 runs (40 atoms, 4×4×4 k-mesh, spin-polarised): 55 s (bands at 25 k-points) and 80 s (bands at 31 k-points) on 16 vCPUs (AMD EPYC).", "PBEsol DFPT permittivity and Born charges with their ground state (40 atoms, 3×3×3 k-mesh, further k-points of its own for the field's response, spin-polarised): 1.8 min on 16 vCPUs (AMD EPYC).", "phono3py and FourPhonon, phonon Boltzmann transport with three-phonon scattering and randomly sampled four-phonon processes, after a fit of force constants to given forces (40 atoms, 125 three-phonon q-points): 2.7 min on 16 vCPUs (AMD EPYC).", "Together these used 21 vCPU-hours."]}}